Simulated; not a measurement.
{"formula": "Sr8Rh3NbO16", "space_group": "I-42m", "property": "dielectric response", "method": {"name": "PBEsol+U (U = 3.5 eV on Rh) perturbation theory, at 0 K, in its magnetic order and averaged over that order's domains", "program": "dft", "known_error": "In our tests of PBEsol on magnetic insulators, nearly all with a U, the electronic permittivity was typically 17% above the measured one (17 crystals, whose mean errors ran from 5 to 40%), and the static one typically 15% off, mostly too high, and at worst by about 43% (19, many measured at room temperature), but no tested crystal had a moment on a 4d or 5d metal."}, "notes": ["But for a few atoms, the crystal's cell is nearly 4 copies of a smaller one. The smaller cell's bands and phonon branches are folded into this one's zone, so a gap may be direct, or a state or mode lie at Γ, only by that folding.", "HSE06, or a U, can also open a gap in a crystal that is really a metal, and an insulator's response then doesn't apply to it.", "The remaining notes are on the crystal's structure and ground state.", "Without a U, r²SCAN can turn an insulating oxide or halide with moments into a metal.", "r²SCAN can give a metal moments that are too large, or that the real one lacks, and can choose the wrong order."], "caution": "Some of these results are doubtful; see the notes after them.", "structure": {"cell": {"a": 5.513, "c": 25.577}, "sites": [["Sr", "4e", 0, 0, 0.1766], ["Sr", "4e", 0, 0, 0.3221], ["Sr", "8h", 0, 0.5, 0.0746], ["Rh", "2a", 0, 0, 0], ["Rh", "4d", 0, 0.5, 0.25], ["Nb", "2b", 0, 0, 0.5], ["O", "4e", 0, 0, 0.0814], ["O", "4e", 0, 0, 0.4203], ["O", "8h", 0, 0.5, 0.1695], ["O", "8i", 0.2091, 0.2091, 0.2498], ["O", "8i", 0.248, 0.248, 0.5]], "relaxed_in": "r²SCAN", "starting_structure": "a guess, made by putting other elements into another crystal's structure, and relaxing or resizing it with learned potentials"}, "values": {"static_permittivity": null, "electronic_permittivity": null, "ionic_permittivity": null, "refractive_index": null, "principal_refractive_indices": null, "birefringence": null, "reflectance_below_the_gap": null, "electronic_polarisability_Å3_per_formula_unit": null, "static_permittivity_tensor": null, "electronic_permittivity_tensor": null, "born_charges_e": null, "infrared_active_frequencies_cm-1": null, "permittivity_that_each_adds": null, "other_optical_frequencies_cm-1": null, "highest_polar_longitudinal_frequency_cm-1": null}, "ground_state": {"method": "r²SCAN", "program": "dft", "energy_above_hull_meV_per_atom": 2, "magnetic_order": "ferromagnetic", "kind_of_order_is_decided_in_this_method": false}, "notes_on_the_results": {"notes": ["In r²SCAN the gap is under 0.3 eV, so the crystal was relaxed again in PBEsol+U, with a U of 3.5 eV on Rh. These results are for that crystal, and the structure that is given is the one from which it began. The new cell is 1.3% smaller, with the space group I222, and its gap on the k-mesh is 0.13 eV. Any axes, sites and symmetries in these results are that group's.", "The numbers that follow are only as calculated, and are too unsure to count as results. In PBEsol+U the gap is only 0.09 eV, under our limit of 0.1 eV, below which the response to a field may not be converged.", "Electronic permittivity ε∞, with the ions held: 9.39 along a, 8.32 along b and 5.95 along c, with a mean of 7.89. Well below the gap and above the vibrations, the mean gives a refractive index of 2.808, and the birefringence is 0.625. The least direct gap is only 0.33 eV in PBEsol+U, whose gaps are usually too narrow, so the electronic permittivity and the figures that grow with it may be too large. In our tests r²SCAN's ε∞ was 7% above measurement in GaAs, but 29% in Cu₂O, whose band edge has d states.", "Born charges in e, as means over directions, with their range over an element's sites: Sr +2.44 to +2.67, Rh +2.01 to +4.24, Nb +7.51, O −2.69 to −2.23.", "The static permittivity is too unsure to count as a result. A vibration at Γ is imaginary, at 46i cm⁻¹, so in PBEsol+U the crystal would distort, unless zero-point motion or heat holds it. The ions' response holds only at a minimum. Moving the atoms along the vibration at 46i cm⁻¹ would lower the space group to C2. From the electrons and the real vibrations alone, the static permittivity would be 25.6 along a, 26.7 along b and 14.8 along c, with a mean of 22.4.", "Optical vibrations at Γ, without the longitudinal shift, run from 46i to 899 cm⁻¹, and number 81. The lowest optical vibration's kinetic energy is 100% O, and the highest one's 100% O. With the field that a long polar wave brings, the polar vibrations reach 823 cm⁻¹ at most, so the highest frequency is still the 899 of one that isn't polar.", "The crystal has no gap in r²SCAN, and a separate run found one of 0.36 eV in HSE06. That gap is from a start with the d or f orbitals filled another way, which ends 7 meV per atom below the usual start, with no atom moved. A run from such a start needn't keep the magnetic order.", "The remaining notes are on the crystal's structure and ground state.", "The crystal's relaxation began in space group I-4 with 28 atoms in the primitive cell, and ended within 0.03 Å of the higher symmetry of space group I-42m.", "The magnetic order is undecided, since the lowest states are too close to rank with confidence.", "The Rh ions lie on a symmetry axis and, by a rough count from the net moment, may have their d level partly filled. Uniform strains that split it led to no clearly lower state, but no run started from a Jahn–Teller distortion that alternates from ion to ion. So r²SCAN could have missed a gap that needs such a distortion, or an order of the orbitals or charges.", "The ground state leaves out spin–orbit coupling, which is strong on Rh, and can change or remove the moments, and with them the order and any gap."]}, "run_times": {"this_property": ["PBEsol+U single point, 9 runs (28 atoms, 25 k-points, spin-polarised): 63 s to 2.1 min each on 4 vCPUs (Intel Xeon), summing to 15 min.", "PBEsol+U single point (28 atoms, 160 k-points, spin-polarised): 59 s on 16 vCPUs (AMD EPYC).", "PBEsol+U search for the lowest filling of the orbitals, 2 runs (28 atoms, 9 k-points, spin-polarised, light settings): 5.6 to 7.2 min each on 4 vCPUs (Intel Xeon).", "PBEsol+U relaxation, 3 runs (28 atoms, spin-polarised): from 44 s (48 k-points, 4 steps) to 3.1 min (100 k-points, 9 steps) on 16 vCPUs, summing to 4.8 min.", "PBEsol+U single point with band energies, 4 runs (28 atoms, 243 k-points, spin-polarised): from 51 s (bands at 17 k-points) to 84 s (bands at 127 k-points) on 16 vCPUs (AMD EPYC), summing to 4.1 min.", "PBEsol+U DFPT Γ-point phonons, permittivity and Born charges with their ground state (28 atoms, 100 k-points, further k-points of its own for the field's response, spin-polarised): 39 min on 16 vCPUs (Intel Xeon).", "Together these used 15 vCPU-hours."]}}